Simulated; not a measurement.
{"formula": "YbAgGe", "space_group": "P-62m", "property": "the elastic constants, and the bulk, shear and Young's moduli", "method": {"name": "small strains, starting from the crystal as relaxed in revPBE+D3", "program": "our DFT code", "run_in": "revPBE+D3", "as_run": ["Our DFT code strained the relaxed crystal, in revPBE+D3."], "in_general": "The cell is strained slightly along each independent direction, its atoms are relaxed, and the elastic constants are read from the stresses, in the ground state's own method and magnetic order. The moduli are Hill's means for a dense polycrystal at 0 K. They say how a perfect crystal gives at first, and nothing of when it yields or breaks. Our DFT code, VASP or ABINIT gives the forces and stresses, and our own scripts fit the constants to them. Outside our DFT code they also relax the atoms, and they correct VASP's stress for its cutoff."}, "notes": ["Our DFT code strained the relaxed crystal, in revPBE+D3."], "values": {"bulk_modulus_in_GPa": 79, "shear_modulus_in_GPa": 40, "Young's_modulus_in_GPa": 102}, "structure": {"cell": {"a": 7.004, "c": 4.195}, "sites": [["Yb", "3f", 0.4219, 0, 0], ["Ag", "3g", 0.7535, 0, 0.5], ["Ge", "1a", 0, 0, 0], ["Ge", "2d", "1/3", "2/3", 0.5]], "relaxed_in": "revPBE+D3", "starting_structure": "a measured one from the Crystallography Open Database"}, "notes_on_the_results": {"notes": ["Elastic constants in GPa (atoms relaxed under strains of about 2%, x along a and y in the plane of a and b): C₁₁ = 121, C₁₂ = 46.8, C₁₃ = 67.4, C₃₃ = 109, C₄₄ = 61.1.", "A polycrystal, by Hill's mean: bulk modulus 79.3 GPa, shear modulus 39.7 GPa, Young's modulus 102 GPa, Poisson's ratio 0.29."]}, "run_times": {"this_calculation": ["Our DFT code, revPBE+D3 relaxation in a fixed cell for the elastic constants, 4 runs (9 atoms, 1,600 k-points): from 82 s (3 steps) to 9.1 min (4 steps) on 16 vCPUs, summing to 20 min."]}}